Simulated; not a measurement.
{"formula": "TlSrF5", "space_group": "C2/c", "property": "refractive index and optical absorption", "method": {"name": "r²SCAN by independent particles, moved to HSE06's gap, without excitons, local fields, phonons or spin–orbit coupling", "program": "dft", "known_error": "In our tests on 54 crystals with direct gaps over 1.2 eV, it missed the refractive index measured below the gap by 3% on average, while Abbe numbers were about a quarter too high, and absorption near the edge was often only half the measured."}, "notes": ["If p, d or f levels of Tl form a band edge, spin–orbit coupling mixes them, which can brighten a weak or forbidden transition, though not one that parity forbids, and can shrink the spread between polarisations.", "The onsets rest on HSE06's gap, which is too narrow in such halides, and leave out excitons, which lower a real edge and so take back part of that error. In our tests on five, that gap lay from 1.5 eV under the measured edge of absorption to 0.3 above it.", "The remaining notes are on the crystal's structure and ground state.", "The gap of a halide in r²SCAN is typically 25 to 35% too narrow, by our tests."], "values": {"refractive_index_at_long_wavelengths": 1.63, "electronic_permittivity": 2.66, "refractive_index_at_589_nm": 1.65, "refractive_index_at_589_nm_by_polarisation": {"at 39° from c": 1.63, "at 41° from a": 1.66, "along b": 1.66}, "birefringence_at_long_wavelengths": 0.037, "birefringence_at_589_nm": 0.038, "abbe_number": 46, "onset_of_direct_absorption_at_1_per_μm_eV": 5.03, "onset_above_band_gap_eV": 0.09, "onset_of_direct_absorption_at_10_per_μm_eV": 5.57, "direct_absorption_at_589_nm_per_μm": 0, "efficiency_of_an_ideal_solar_cell_0.5_μm_thick_by_direct_absorption_percent": 0.0}, "structure": {"cell": {"a": 4.326, "b": 15.586, "c": 5.574, "beta": 92.6}, "sites": [["Tl", "4e", 0, 0.0766, 0.25], ["Sr", "4e", 0, 0.3251, 0.25], ["F", "4e", 0, 0.628, 0.25], ["F", "8f", 0.0078, 0.1894, -0.0011], ["F", "8f", 0.2399, 0.0372, 0.604]], "relaxed_in": "r²SCAN", "starting_structure": "a calculated one, made by putting other elements into a structure from the Materials Project or the Crystallography Open Database and relaxing it with the learned potential PET-OMat"}, "ground_state": {"method": "r²SCAN", "program": "dft", "energy_above_hull_meV_per_atom": 0, "magnetic_order": "none"}, "notes_on_the_results": {"notes": ["Every transition is moved up by 1.38 eV, which makes the least direct gap 4.94 eV, as in HSE06. That is also its band gap.", "The transition across r²SCAN's least direct gap, at Γ, is weak: its Kane energy 2|p|²/m is 0.63 eV, as a mean over polarisations. The first transition at that point whose mean Kane energy is 1 eV or more lies 0.36 eV higher.", "Some polarisation reaches 1 per μm at 4.95 eV, and at 5.28 eV all of them do, a spread of 0.33 eV. The first polarisation lies at 10° from a and the last along b, 90° apart.", "Up to 12 eV, the mean ε₂, smoothed by 0.1 eV, has peaks of 1.6 at 6.8 eV, 1.6 at 9.1 eV and 1.9 at 11.8 eV."]}, "run_times": {"this_property": ["HSE06 single point with band energies (14 atoms, 36 k-points, bands at 3 k-points): 15 s on 16 vCPUs (AMD EPYC).", "r²SCAN single point with independent-particle optics (14 atoms, 108 k-points, 110 bands, k·p interpolation between the k-points): 65 s on 4 vCPUs (Intel Xeon).", "r²SCAN single point with independent-particle optics (14 atoms, 108 k-points, 1 k-point for the optics, 35 empty bands): 24 s on 4 vCPUs (Intel Xeon).", "Together these used 9.9 vCPU-minutes."]}}